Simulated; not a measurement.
{"formula": "Y2CoIrZn", "space_group": "Imm2", "property": "magnetic moments under pressure", "method": {"name": "r²SCAN, from cells of slightly less and more volume with the shape and atoms relaxed, at 0 K", "program": "dft", "known_error": "In our tests of r²SCAN on three strongly magnetic metals, the net moment's fall with pressure was within 12% of the measured one in two of them, but three times too small in YFe₂, and in 29 crystals whose d ln m/d ln V was 1 or more, another meta-GGA found no magnetic order in half, and typically differed by a factor of two in the rest."}, "notes": ["The values leave out spin–orbit coupling.", "The remaining notes are on the crystal's structure and ground state.", "r²SCAN puts the magnetic metals Cr, Fe and Co too low in energy beside many of their compounds, so one that has been made can seem unstable, most of all where that element is among its competing phases.", "r²SCAN can give a metal moments that are too large, or that the real one lacks, and can choose the wrong order."], "values": {"log_moment_slope_with_log_volume": 2.31, "hydrostatic_bulk_modulus_GPa": 103}, "structure": {"cell": {"a": 4.198, "b": 8.29, "c": 5.554}, "sites": [["Y", "4d", 0, 0.2928, 0], ["Co", "2a", 0, 0, 0.2679], ["Ir", "2a", 0, 0, 0.7035], ["Zn", "2b", 0, 0.5, 0.5033]], "relaxed_in": "r²SCAN", "starting_structure": "a calculated one from the Open Quantum Materials Database"}, "ground_state": {"method": "r²SCAN", "program": "dft", "energy_above_hull_meV_per_atom": 43, "magnetic_order": "antiferromagnetic"}, "notes_on_the_results": {"notes": ["With 2% less and more volume (steps of 0.02 in ln V), and the shape and atoms relaxed, in the same magnetic order, the pressure changes by +2.14 and −1.96 GPa, which is a bulk modulus of 103 GPa. Each 1% of volume changes a by 0.28%, b by 0.37% and c by 0.35%.", "The integral of the spin density's size, which is 0.41 μB per atom, changes by −4.64% when squeezed and by +4.62% when stretched, so d ln m/d ln V is 2.31."]}, "run_times": {"this_property": ["r²SCAN relaxation in a fixed cell, 7 runs (10 atoms, 432 k-points, spin-polarised): from 33 s (1 step) to 67 s (3 steps) on 16 vCPUs (AMD EPYC), summing to 6.0 min."]}}